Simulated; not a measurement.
{"formula": "In0.75Ga0.25Se", "space_group": "R3m", "property": "random alloy", "of": {"alloy": "In1-xGaxSe", "x": 0.25}, "method": {"name": "r²SCAN+rVV10 on a special quasirandom cell of 96 atoms, at 0 K and without the entropy of mixing; the gap is HSE06's without spin–orbit coupling, self-consistent on one k-point, plus what a dense mesh adds in the end members, and with degenerate band edges averaged", "program": "The DFT code, and icet 4.0 for the arrangement", "known_error": "In our tests on 150 semiconductors to which it gave 1 to 4 eV, HSE06 missed the measured gap by 0.3 eV on average, and was up to about 1 eV too narrow in ionic ones; in 15 alloys, mostly of tetrahedral semiconductors, its bowing was 0.2 eV off on average."}, "notes": ["The gap with spin–orbit coupling is HSE06's, less the 0.02 eV that the coupling takes from the end members' gaps in r²SCAN+rVV10, in proportion.", "The distances are means over each shared site's 4 nearest atoms.", "Ga is spread evenly over 2 kinds of site, though real atoms may prefer one.", "The formation energy is relative to fcc In, α-Ga and trigonal Se.", "Our list of phases has no other structure of this formula, so none was compared.", "Coordinates of k are in the reciprocal axes of the conventional cell."], "structure": {"cell": {"a": 3.952, "c": 25.053}, "sites": [[{"In": 0.75, "Ga": 0.25}, "3a", 0, 0, 0], [{"In": 0.75, "Ga": 0.25}, "3a", 0, 0, 0.1077], ["Se", "3a", 0, 0, 0.2839], ["Se", "3a", 0, 0, 0.4905]], "relaxed_in": "r²SCAN+rVV10", "starting_structure": "one between the relaxed InSe and GaSe, both begun in the structure of InSe, which is a calculated one from the Materials Project"}, "values": {"band_gap_eV": 1.29, "band_gap_with_spin_orbit_eV": 1.27, "gap_type": "direct", "valence_top_at": "zone-boundary point k = (0, 0, 1.5)", "conduction_bottom_at": "zone-boundary point k = (0, 0, 1.5)", "bowing_at_this_x_eV": 0.2, "end_members_gaps_in_this_structure_eV": {"InSe": 1.15, "GaSe": 1.85}, "mixing_energy_meV_per_atom": 9.4, "interaction_parameter_eV_per_shared_site": 0.101, "formation_energy_eV_per_atom": -0.65, "density_g_per_cm3": 5.37, "volume_Å3_per_atom": 28.24, "volume_above_vegards_law_percent": 0.3, "mean_nearest_neighbour_distances_Å": {"In–In": 2.77, "In–Ga": 2.63, "In–Se": 2.64, "Ga–Ga": 2.48, "Ga–Se": 2.47}}, "ground_state": {"method": "r²SCAN+rVV10", "program": "dft", "energy_above_hull_meV_per_atom": 9}, "notes_on_the_results": {"notes": ["The structure is the supercell's average, in InSe's symmetry, and the atoms lie up to 0.28 Å from its sites. A learned potential took the relaxation's first steps, and DFT finished it."]}, "run_times": {"this_property": ["r²SCAN+rVV10 single point, 5 runs (4 atoms): from 8 s (192 k-points) to 13 s (100 k-points, spin-polarised) on 4 vCPUs (AMD EPYC), summing to 52 s.", "r²SCAN+rVV10 relaxation, 6 runs (4 atoms): from 12 s (64 k-points, 4 steps) to 43 s (392 k-points, 5 steps) on 4 vCPUs (AMD EPYC), summing to 2.4 min.", "r²SCAN+rVV10 relaxation (96 atoms, 2×2×2 k-mesh, 6 steps): 50 min on 16 vCPUs (Intel Xeon).", "r²SCAN+rVV10 single point with band energies, 7 runs (4 atoms): from 4 s (100 k-points, bands at 12 k-points) to 13 s (242 k-points, bands at 150 k-points) on 4 vCPUs (AMD EPYC), summing to 48 s.", "r²SCAN+rVV10 single point with band energies (96 atoms, 1 k-point, bands at 1 k-point): 2.7 min on 16 vCPUs (AMD EPYC).", "The learned potential PET-MAD, first guess at the structure, which DFT may not use (4 atoms): 14 s on 4 vCPUs (Intel Xeon).", "The learned potential PET-MAD, relaxations of the shaken end members, with the choice of their supercell (96 atoms): 62 s on 4 vCPUs (Intel Xeon).", "HSE06 single point with band energies, 4 runs (4 atoms, bands at 3 k-points): from 18 s (24 k-points) to 71 s (196 k-points) on 16 vCPUs (AMD EPYC), summing to 2.9 min.", "icet and the learned potential PET-MAD, search for a special quasirandom structure, and its relaxation to start DFT from (96 atoms): 45 s on 4 vCPUs (Intel Xeon).", "r²SCAN+rVV10+SOC single point with band energies, 2 runs (4 atoms, 24 k-points, bands at 3 k-points): 14 to 17 s each on 4 vCPUs (AMD EPYC).", "HSE06 single point with unfolded bands (96 atoms, 1 k-point, bands at 1 k-point): 15 min on 32 vCPUs (AMD EPYC).", "Together these used 23 vCPU-hours.", "Its runs, timed or not, include those on its pure end members."]}}